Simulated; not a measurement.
{"formula": "Pb3Ga2I8", "space_group": "C2/m", "property": "relaxed structure and formation energy", "method": {"name": "r²SCAN+rVV10", "program": "dft"}, "notes": ["A learned potential took the relaxation's first steps, and DFT finished it. No distortion of lower symmetry was looked for, except any that an order of spins or orbitals brings, so the crystal may be unstable against one.", "The values with spin–orbit coupling rest on a further run, with no atom moved. All the others leave it out. In our tests on four compounds of Pb, formation energies lay 0.12 eV per atom below measured enthalpies on average without the coupling, and 0.03 below with it.", "The hull is built from a list of measured and predicted phases of these elements, in the same method. Most of those were relaxed by a learned potential and then loosely by DFT, which in a few left the potential's cell as it was.", "Without spin–orbit coupling, which lowers free atoms of Tl, Pb, Bi and Po, the cohesive energy is too high.", "A label such as Pb1 counts that element's sites, in the structure's order.", "The formation energy is relative to fcc Pb, α-Ga and solid I₂.", "Our list of phases has no other structure of this formula, so none was compared.", "Without spin–orbit coupling, the gap in r²SCAN+rVV10 of a halide of Tl or Pb is typically about 10% too narrow.", "With spin–orbit coupling a gap in r²SCAN+rVV10 is usually too narrow, so it needn't be nearer the real one than the gap without."], "structure": {"cell": {"a": 16.69, "b": 8.958, "c": 7.786, "beta": 107.25}, "sites": [["Pb", "2a", 0, 0, 0], ["Pb", "4h", 0, 0.2613, 0.5], ["Ga", "4i", 0.2419, 0, 0.8329], ["I", "4i", 0.1228, 0, 0.4083], ["I", "4i", 0.3834, 0, 0.5966], ["I", "8j", 0.1195, 0.2508, 0.9104]], "relaxed_in": "r²SCAN+rVV10", "before_relaxation": {"source": "a calculated one from the Alexandria database", "space_group": "C2/m", "cell": {"a": 16.994, "b": 9.274, "c": 7.984, "beta": 108.34}, "sites": [["Pb", "2a", 0, 0, 0], ["Pb", "4h", 0, 0.2641, 0.5], ["Ga", "4i", 0.2419, 0, 0.8313], ["I", "4i", 0.1179, 0, 0.4126], ["I", "4i", 0.3851, 0, 0.5909], ["I", "8j", 0.1202, 0.2407, 0.9094]]}}, "values": {"formation_energy_eV_per_atom": -0.546, "energy_above_hull_meV_per_atom": 86, "cohesive_energy_eV_per_atom": 2.62, "band_gap_eV": 2.31, "gap_is_direct": false, "least_direct_gap_eV": 2.44, "density_g_per_cm3": 5.31, "volume_Å3_per_atom": 42.76, "magnetic_order": "none", "formation_energy_with_spin_orbit_eV_per_atom": -0.483, "band_gap_with_spin_orbit_eV": 1.99, "least_direct_gap_with_spin_orbit_eV": 2.01, "dimensions_of_bonding": 3, "is_polar": false, "nearest_neighbours_Å": {"Pb–I": 3.13, "Ga–I": 3.21}, "neighbours": {"Pb1": "6 I (4 at 3.22 and 2 at 3.23 Å) [PbI₆ octahedron]", "Pb2": "6 I (2 at 3.13, 2 at 3.23 and 2 at 3.33 Å) [PbI₆ octahedron, angles 87 to 94°]", "Ga": "6 I (2 at 3.21, 1 at 3.31 and 3 at 3.40 Å) [GaI₆ trigonal prism]", "I1": "3 Pb (1 at 3.23 and 2 at 3.33 Å) and 1 Ga at 3.31 Å", "I2": "2 Pb at 3.13 Å and 1 Ga at 3.40 Å", "I3": "2 Ga at 3.21 and 3.40 Å and 2 Pb at 3.22 and 3.23 Å"}, "lowest_mixture_of_other_formulas": [{"formula": "PbI2", "space_group": "P6_3mc", "share_of_atoms": 0.577, "formation_energy_eV_per_atom": -0.732, "structure_is_from": "the Materials Project"}, {"formula": "PbGa2I6", "space_group": "R3", "share_of_atoms": 0.346, "formation_energy_eV_per_atom": -0.604, "structure_is_from": "Alexandria"}, {"formula": "Ga", "share_of_atoms": 0.077}], "energy_above_that_mixture_meV_per_atom": 86}, "notes_on_the_results": {"notes": ["Through its 6 I, Pb1 shares edges with 4 Pb and 2 Ga, and corners with 6 Ga. Through its 6 I, Pb2 shares edges with 4 Pb and 2 Ga, and corners with 4 Ga. Through its 6 I, Ga shares edges with 3 Pb and 2 Ga, and corners with 7 Pb.", "No moments survive from a start with parallel spins.", "The band gap is indirect, from Γ to the zone-boundary point k = (1, 0, 0). The least direct gap lies at the zone-boundary point k = (1, 0, 0). Here k is in the reciprocal axes of the conventional cell."], "on_the_method": {"known_error": "On compounds with a large volume per atom in our tests, it missed measured formation enthalpies by 0.06 eV per atom and volumes by 1.7% on average. Its competing phases and elements may have used any of our builds. Put on one zero, their energies agreed within 0.13 meV per atom in nine of ten, but about one magnetic run in fifty ended in another state."}}, "run_times": {"relaxation_and_ground_state": ["The learned potential PET-MAD, first guess at the structure, which DFT may not use (13 atoms): 16 s on 4 vCPUs (AMD EPYC).", "r²SCAN+rVV10 single point (13 atoms, 24 k-points, spin-polarised): 10 s on 16 vCPUs (Intel Xeon).", "r²SCAN+rVV10 single point (13 atoms, 15 k-points): 15 s on 4 vCPUs (Intel Xeon).", "r²SCAN+rVV10 relaxation, 2 runs (13 atoms): 16 s (75 k-points, 2 steps) and 21 s (24 k-points, 9 steps) on 16 vCPUs (Intel Xeon).", "r²SCAN+rVV10 single point with band energies (13 atoms, 24 k-points, bands at 65 k-points): 27 s on 16 vCPUs (Intel Xeon).", "r²SCAN+rVV10 single point with band energies (13 atoms, 24 k-points, bands at 10 k-points): 29 s on 4 vCPUs (Intel Xeon).", "r²SCAN+rVV10+SOC single point with band energies, 2 runs (13 atoms, 15 k-points): 21 s (bands at 10 k-points) and 25 s (with a search for the band edges over many further k-points) on 16 vCPUs (Intel Xeon).", "Together these used 36 vCPU-minutes."]}}